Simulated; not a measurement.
{"formula": "Li2Sr2Ge3", "space_group": "Cmcm", "property": "Bader charges", "method": {"name": "r²SCAN, with Bader's analysis of the density", "program": "our DFT code", "known_error": "In our tests on over 100 crystals, our DFT code's and VASP's mean charges of an element differed by 0.01 e in the median, and by about 0.3 e at most, in perchlorates, where our DFT code's match a calculation with all the electrons."}, "notes": ["Sites are numbered by element in the order of the structure's list, and are given only where an element's atoms differ by 0.05 e or more.", "A Bader charge is not an oxidation state: in a salt it's usually smaller, and in an alloy it also counts how the atoms share the space.", "Our own script averages the atoms' charges, and gives any maximum of the density on a bond between two like atoms of a non-metal or metalloid to those atoms.", "Electrons between the atoms, as in an electride, count as an atom's unless the density has a maximum there."], "structure": {"cell": {"a": 4.627, "b": 19.8, "c": 7.148}, "sites": [["Li", "8f", 0, 0.1891, 0.0579], ["Sr", "4c", 0, 0.3399, 0.25], ["Sr", "4c", 0, 0.5578, 0.25], ["Ge", "4c", 0, 0.7218, 0.25], ["Ge", "8f", 0, 0.056, 0.5769]], "relaxed_in": "r²SCAN", "starting_structure": "a calculated one, made by putting other elements into a structure from the Materials Project or the Crystallography Open Database and relaxing it with the learned potential PET-OMat"}, "values": {"mean_charges_e": {"Li": 0.85, "Sr": 1.35, "Ge": -1.46}, "charges_of_unlike_sites_e": {"Ge1": -2.31, "Ge2": -1.04}, "mean_basin_volumes_Å3": {"Li": 4.0, "Sr": 20.6, "Ge": 38.2}}, "ground_state": {"method": "r²SCAN", "program": "our DFT code", "energy_above_hull_meV_per_atom": 17, "magnetic_order": "none"}, "run_times": {"this_property": ["Our DFT code, r²SCAN single point with Bader charges (14 atoms, 288 k-points): 13 s on 16 vCPUs (Intel Xeon)."]}}